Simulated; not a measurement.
{"formula": "In2Rh2O7", "space_group": "Fd-3m", "property": "magnetic ordering temperature, exchange couplings and magnons", "method": {"name": "r²SCAN linear response, with a classical Monte Carlo", "program": "The DFT code and UppASD 6.0.2"}, "notes": ["These values belong to the calculated collinear order, which may well not be the real one, and another order would have others.", "The spins are turned slightly, with all the electrons free to relax, and the energy is mapped on E = −Σ J e·e over pairs of unit vectors, so a positive J favours parallel spins.", "The Curie–Weiss temperature is much rougher than an ordering temperature, and can have the wrong sign where couplings compete.", "A coupling's neighbours are the number of such pairs that an atom of its first site has, on average.", "The remaining notes are on the crystal's structure and ground state.", "Without a U, r²SCAN can turn an insulating oxide or halide with moments into a metal.", "r²SCAN can give a metal moments that are too large, or that the real one lacks, and can choose the wrong order."], "caution": "Some of these results are doubtful; see the notes after them.", "values": {"curie_temperature_K": 258, "mean_field_temperature_K": 335, "curie_weiss_temperature_K": 335, "model_keeps_the_order": true, "magnon_bandwidth_meV": 215, "spin_wave_stiffness_meV_Å2": 562, "exchange_stiffness_pJ_per_m": 3.7, "mean_spins_with_what_they_induce_μB": {"Rh": 1.0}, "chief_couplings": [{"pair": "Rh–Rh", "distance_Å": 3.52, "neighbours": 6, "J_meV": 11.0}, {"pair": "Rh–Rh", "distance_Å": 6.09, "neighbours": 12, "J_meV": 1.0}, {"pair": "Rh–Rh", "distance_Å": 7.03, "neighbours": 6, "J_meV": 1.1}, {"pair": "Rh–Rh", "distance_Å": 7.03, "neighbours": 6, "J_meV": 0.4}]}, "structure": {"origin_choice": 2, "cell": {"a": 9.948}, "sites": [["In", "16c", 0, 0, 0], ["Rh", "16d", 0.5, 0.5, 0.5], ["O", "8a", 0.125, 0.125, 0.125], ["O", "48f", 0.4125, 0.125, 0.125]], "relaxed_in": "r²SCAN", "starting_structure": "a calculated one from the Alexandria database"}, "ground_state": {"method": "r²SCAN", "program": "dft", "energy_above_hull_meV_per_atom": 41, "magnetic_order": "ferromagnetic"}, "notes_on_the_results": {"notes": ["An oxide or a halide without a gap is often a false metal, whose couplings can be far from the real crystal's.", "In this calculation it is a metal.", "All of one atom's couplings add up to: Rh +86.5 meV. The model fades them out between 12 and 24 Å, and each sum is of the faded ones, though the chief couplings are given whole.", "In the model this order is stable against every small turn, so no spiral, canting or other order lies lower.", "Moments this small change their size as they turn, which the model leaves out, so the temperatures may be wrong by a factor of two or more.", "The magnons are from linear spin-wave theory without anisotropy. The higher magnons would be broadened by the electrons' spin flips. The model holds these small moments at a fixed size, so its magnons may be far off.", "The response is on a k-mesh of 343 points, with a smearing of 0.1 eV.", "A metal's distant couplings converge slowly. In our test on 142 metals of up to 16 atoms, by the force theorem, a k-mesh 1.5 times as fine, with the couplings faded out by 36 Å, changed the mean-field temperature by a median 1%. It changed those stiffnesses and magnon speeds that we would give as values by a median 3%, and one in ten by over 14%, and it reversed the order's stability against small turns in 9 of the metals.", "The remaining notes are on the crystal's structure and ground state.", "The Rh ions lie on a symmetry axis and, by a rough count from the net moment, may have their d level partly filled. Uniform strains that split it led to no clearly lower state, but no run started from a Jahn–Teller distortion that alternates from ion to ion. So r²SCAN could have missed a gap that needs such a distortion, or an order of the orbitals or charges.", "The ground state leaves out spin–orbit coupling, which is strong on Rh, and can change or remove the moments, and with them the order and any gap."]}, "run_times": {"this_property": ["r²SCAN single point with exchange couplings (22 atoms, 7×7×7 k-mesh, spin-polarised): 8.4 min on 8 vCPUs (Intel Xeon).", "UppASD, classical Heisenberg Monte Carlo temperature scan with the model's ground state and spin waves (4 spins and 1,852 couplings per cell, supercells of some thousands of spins): 5.5 min on 2 vCPUs (AMD EPYC).", "Together these used 78 vCPU-minutes."]}}